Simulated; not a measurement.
{"formula": "Pb2Cu(OH)4Cl2", "space_group": "P4mm", "property": "band gap and magnetic moments under pressure", "method": {"name": "r²SCAN+rVV10, from cells of slightly less and more volume with the shape and atoms relaxed, at 0 K", "program": "dft", "known_error": "In our tests of r²SCAN on nine mostly stiff crystals without moments, the gap's dE/d ln V was on average 1.0 eV from the measured one and its dE/dP 7 meV per GPa, though a soft crystal's error per GPa can be many times that, and those tests say nothing of a magnet's slopes."}, "notes": ["The slopes leave out spin–orbit coupling, which can change them.", "The remaining notes are on the crystal's structure and ground state.", "r²SCAN binds monovalent Cu in oxides too weakly against divalent Cu and the metal, by about 0.1 eV for each Cu atom in our test against measurement. So it makes Cu₂O unstable against CuO and Cu, though the real one is stable. r²SCAN binds monovalent Cu in halides too weakly against divalent Cu and the metal, by 0.3 to 0.5 eV for each Cu atom in our tests against measurement. So it makes the real CuCl, CuBr and CuI unstable, and halides with less Cu too stable.", "Without a U, the gap in r²SCAN+rVV10 of a compound with moments on an open d shell can be several times too narrow.", "r²SCAN+rVV10 can choose the wrong magnetic order, or give one to a crystal that really has none."], "values": {"gap_slope_with_pressure_meV_per_GPa": -36.0, "gap_slope_with_log_volume_eV": 1.42, "least_direct_gap_slope_with_log_volume_eV": 1.34, "log_moment_slope_with_log_volume": 0.02, "hydrostatic_bulk_modulus_GPa": 39.4}, "structure": {"cell": {"a": 5.838, "c": 5.455}, "sites": [["Pb", "2c", 0.5, 0, 0], ["Cu", "1a", 0, 0, 0.3008], ["O", "4d", 0.235, 0.235, 0.2415], ["H", "4d", 0.3, 0.3, 0.3902], ["Cl", "1a", 0, 0, 0.7623], ["Cl", "1b", 0.5, 0.5, 0.6938]], "relaxed_in": "r²SCAN+rVV10", "starting_structure": "a measured one from the Crystallography Open Database"}, "ground_state": {"method": "r²SCAN+rVV10", "program": "dft", "energy_above_hull_meV_per_atom": 5, "band_gap_eV": 1.58, "band_gap_with_spin_orbit_eV": 1.55, "magnetic_order": "antiferromagnetic"}, "notes_on_the_results": {"notes": ["With 2% less and more volume (steps of 0.02 in ln V), and the shape and atoms relaxed, in the same magnetic order, the pressure changes by +0.82 and −0.75 GPa, which is a bulk modulus of 39.4 GPa. Each 1% of volume changes a by 0.23% and c by 0.54%.", "The r²SCAN+rVV10 gap changes by −29 meV when squeezed and by +27 meV when stretched, so dE/d ln V is 1.42 eV and dE/dP is −36.0 meV per GPa.", "The least direct gap changes by −28 meV when squeezed and by +26 meV when stretched, so its dE/d ln V is 1.34 eV and its dE/dP is −34.1 meV per GPa.", "The integral of the spin density's size, which is 0.08 μB per atom, changes by −0.04% when squeezed and by +0.04% when stretched, so d ln m/d ln V is 0.02."]}, "run_times": {"this_property": ["r²SCAN+rVV10 relaxation in a fixed cell, 5 runs (26 atoms, 5×5×5 k-mesh, spin-polarised): from 19 s (1 step) to 40 s (6 steps) on 16 vCPUs (AMD EPYC), summing to 2.3 min.", "r²SCAN+rVV10 single point with band energies, 3 runs (26 atoms, 5×5×5 k-mesh, bands at 34 k-points, spin-polarised): 26 to 57 s each on 16 vCPUs, summing to 1.9 min.", "Together these used 67 vCPU-minutes."]}}